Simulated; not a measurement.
{"material": "ZrNi₂Ga on In₂AsP(110)", "family": "metallic compounds on III–V and II–VI semiconductors", "design": {"semiconductor": "In2AsP", "face": "(110)", "contact": "ZrNi2Ga"}, "name": "ZrNi₂Ga on In₂AsP(110)", "semiconductor": "In2AsP", "semiconductor_face": "(110)", "contact": "ZrNi2Ga", "contact_structure": "relaxed from COD 1522464", "contact_space_group": "Fm-3m", "spin": "none, so any magnetic order is left out", "terminating_element": null, "segregated_element": null, "method": "Periodic cells of alternating semiconductor and contact, each with two interfaces and its own orientation of the contact, which takes the strain. The learned potential PET-MAD chose each cell's endings and arrangement. Our DFT code then relaxed all but the semiconductor's middle in r²SCAN (PAW, 480 eV). A barrier joins r²SCAN's Fermi level to the bulk's HSE06 band edges through the electrostatic potential in that middle, with spin–orbit coupling in the valence edge. It and the interface energy are means of the cell's two interfaces. The interface energy is against the bulk semiconductor and the strained contact, whose strain energy is the learned potential's, at the chemical potentials given, which are in the middle of any range that is left free, and against the pure element for any added atoms. That with no reservoir has each cell at the potentials that favour it least, of those that the two crystals allow with the difference between the two mixed elements held as given. A relaxation has settled once its forces are under 0.12 eV/Å and the next step promises under 0.03 eV, or once they are under 0.35 eV/Å and two steps have gained under 0.03 eV.", "check_against_measurements": {"summary": "This method failed its comparison with measurements on such contacts. Against 47 published barriers of cleanly laid contacts on III–V crystals, nearly all pure metals and two on an antimony-covered face, it was 0.30 eV off (root mean square), and 0.19 eV too low on average. The difference between two contacts on one crystal was 0.22 eV off, which is worse than the 0.17 eV of predicting none, though the difference between two semiconductors under one metal did beat that. These compounds, the ordered alloys and interface energies are unchecked. So these values are this method's, and aren't known to be a real contact's.", "properties": {}}, "notes": ["arsenic's chemical potential is against its layers as r²SCAN relaxed them, which lie much further apart than in grey arsenic", "every interface is clean and at 0 K; the search lets the outer 3 to 4 Å of each crystal mix, which for a reactive metal can take up most or all of the contact, as that may be only 11 Å thick", "the search is short and can miss the lowest arrangement, and the barriers have no image lowering or band bending", "the k-mesh is shifted to leave out the zone's centre, so states at a band's very edge aren't sampled; a negative barrier means that the Fermi level lies in the band, and its size is rough", "VASP supplied the band edges' small steps from the k-mesh to the true extrema, and the spin–orbit shift", "the two mixed elements' chemical potentials differ as the energies of formation of InAs and InP do, or as nearly as the contact allows", "In₂AsP is an ordered crystal, which stands for the alloy with equal parts"], "caution": "Some of these results are doubtful; see the notes after them.", "electron_barrier_eV": -0.16, "hole_barrier_eV": 0.91, "hse06_band_gap_eV": 0.75, "interface_energy_J_per_m2": 0.16, "interface_energy_with_no_reservoir_J_per_m2": 0.69, "values_are": "means over the cells", "cells_without_a_result": 0, "barrier_standard_error_eV": 0.1, "barrier_standard_error_is": "from the 0.14 eV by which such a contact's cells usually scatter", "chemical_potentials_against_the_elements_eV": {"In": -0.37, "As": -0.39, "P": -0.37, "Zr": -0.72, "Ni": -0.36, "Ga": -0.72}, "cells": [{"contact_face": "(110)", "contact_strains_percent": [-0.9, -1.0], "area_angstrom2": 51.0, "formula": "As12Ga14In26Ni26P14Zr16", "electron_barrier_eV": -0.08, "hole_barrier_eV": 0.83, "interface_energy_J_per_m2": 0.03, "rough_electron_barriers_at_the_semiconductors_upper_and_lower_faces_from_the_field_in_its_middle_eV": [0.01, -0.16], "k_mesh": [4, 4, 1], "largest_force_eV_per_angstrom": 0.043, "relaxation_settled": true, "thickest_mixed_layer_angstrom": 1.6, "contact_atoms": 56, "contact_atoms_over_3.6_angstrom_from_the_semiconductors": 40, "structure_from_the_learned_potential": {"lattice_angstrom": [[4.248, 6.001, 0.0], [-4.248, 6.001, 0.0], [1.179, -3.887, 43.237]], "species": ["Ga", "Ga", "Ni", "Ni", "Zr", "Zr", "Ni", "Ni", "Ga", "Ga", "Ni", "Ni", "Zr", "Zr", "In", "In", "P", "P", "As", "As", "In", "In", "In", "In", "P", "P", "As", "As", "In", "In", "In", "P", "In", "P", "As", "As", "In", "In", "In", "P", "In", "P", "As", "As", "In", "In", "In", "P", "In", "P", "In", "In", "As", "As", "P", "P", "In", "In", "In", "In", "As", "As", "Zr", "In", "Zr", "In", "P", "P", "Ni", "Ni", "Ga", "Zr", "Ni", "Ni", "Ga", "Zr", "Ni", "Zr", "Zr", "Ni", "Ga", "Ni", "Ga", "Ni", "Ni", "Ni", "Ga", "Ga", "Zr", "Zr", "Ni", "Ni", "Ni", "Ni", "Ga", "Ga", "Zr", "Zr", "Ni", "Ni", "Ni", "Ni", "Ga", "Ga", "Zr", "Zr", "Ni", "Ni"], "cartesian_positions_angstrom": [[0.997, 7.833, -15.632], [1.008, 1.832, -15.633], [-1.137, 6.424, -15.704], [3.11, 6.407, -15.683], [0.979, 4.82, -15.668], [-3.259, 4.821, -15.67], [-1.117, 2.984, -15.196], [-1.118, 8.995, -15.226], [-1.157, 4.742, -13.669], [3.094, 4.732, -13.671], [1.022, 3.246, -13.566], [1.022, 9.247, -13.567], [-1.076, 1.526, -13.214], [-1.077, 7.537, -13.228], [-3.354, 5.323, -11.947], [0.894, 5.324, -11.949], [1.087, 7.916, -11.725], [1.092, 1.914, -11.725], [-0.035, 10.515, -9.58], [-0.035, 4.514, -9.582], [2.047, 8.938, -9.476], [2.047, 2.938, -9.477], [0.022, 0.036, -7.441], [0.022, 6.035, -7.443], [2.148, 7.465, -7.414], [-2.099, 7.466, -7.415], [0.0, 10.502, -5.309], [0.0, 4.501, -5.309], [-2.124, 8.954, -5.309], [2.124, 8.954, -5.309], [0.0, 0.047, -3.186], [-2.124, 7.501, -3.186], [0.0, 6.048, -3.186], [2.124, 7.501, -3.186], [0.0, 10.502, -1.062], [0.0, 4.501, -1.062], [-2.124, 8.954, -1.062], [2.124, 8.954, -1.062], [0.0, 0.047, 1.062], [-2.124, 7.501, 1.062], [0.0, 6.048, 1.062], [2.124, 7.501, 1.062], [0.0, 10.502, 3.186], [0.0, 4.501, 3.186], [-2.124, 8.954, 3.186], [2.124, 8.954, 3.186], [0.0, 0.047, 5.309], [-2.124, 7.501, 5.309], [0.0, 6.048, 5.309], [2.124, 7.501, 5.309], [2.133, 8.991, 7.387], [-2.145, 8.96, 7.401], [-0.014, 10.498, 7.466], [0.007, 4.532, 7.473], [-2.15, 7.452, 9.488], [2.13, 7.576, 9.516], [4.19, 6.045, 9.586], [0.03, 6.067, 9.619], [-2.175, 8.842, 11.607], [2.158, 8.786, 11.813], [0.001, 4.619, 11.862], [-0.38, 10.949, 12.01], [1.83, 6.082, 13.624], [-1.247, 6.288, 13.812], [-0.021, 9.044, 13.885], [0.187, 1.66, 13.921], [-2.271, 4.217, 15.057], [2.214, 4.131, 15.143], [2.258, 8.095, 15.572], [-2.114, 8.072, 15.733], [0.097, 7.186, 16.318], [-0.035, 4.053, 16.54], [2.138, 5.824, 16.618], [-2.07, 5.806, 16.705], [0.038, 1.2, 16.746], [0.03, 10.181, 16.817], [0.049, 5.84, 18.503], [-1.95, 7.7, 18.527], [2.057, 7.708, 18.51], [0.041, 12.045, 18.882], [2.162, 4.607, 18.868], [0.054, 3.121, 18.922], [-2.075, 4.6, 18.889], [0.046, 9.282, 19.162], [-2.08, 3.005, 20.977], [-2.08, 9.0, 20.984], [0.05, 7.593, 20.959], [0.047, 1.619, 20.867], [0.055, 4.683, 21.03], [0.041, 10.697, 21.187], [-2.063, 6.304, 20.621], [2.157, 6.317, 20.6], [0.048, 5.734, 23.429], [-4.198, 5.672, 23.528], [-2.069, 4.253, 23.268], [2.172, 4.251, 23.275], [2.213, 7.274, 23.067], [-2.113, 7.277, 23.074], [0.054, 8.89, 23.217], [0.051, 2.992, 23.011], [-2.086, 2.581, 25.472], [-2.066, 8.58, 25.477], [0.05, 7.26, 25.35], [0.049, 1.274, 25.359], [0.052, 4.247, 25.484], [0.051, 10.248, 25.551], [-2.07, 5.841, 25.213], [2.171, 5.845, 25.211]]}, "structure_relaxed_in_r2scan": {"lattice_angstrom": [[4.248, 6.001, 0.0], [-4.248, 6.001, 0.0], [1.162, -3.791, 43.198]], "species": ["Ga", "Ga", "Ni", "Ni", "Zr", "Zr", "Ni", "Ni", "Ga", "Ga", "Ni", "Ni", "Zr", "Zr", "In", "In", "P", "P", "As", "As", "In", "In", "In", "In", "P", "P", "As", "As", "In", "In", "In", "P", "In", "P", "As", "As", "In", "In", "In", "P", "In", "P", "As", "As", "In", "In", "In", "P", "In", "P", "In", "In", "As", "As", "P", "P", "In", "In", "In", "In", "As", "As", "Zr", "In", "Zr", "In", "P", "P", "Ni", "Ni", "Ga", "Zr", "Ni", "Ni", "Ga", "Zr", "Ni", "Zr", "Zr", "Ni", "Ga", "Ni", "Ga", "Ni", "Ni", "Ni", "Ga", "Ga", "Zr", "Zr", "Ni", "Ni", "Ni", "Ni", "Ga", "Ga", "Zr", "Zr", "Ni", "Ni", "Ni", "Ni", "Ga", "Ga", "Zr", "Zr", "Ni", "Ni"], "cartesian_positions_angstrom": [[0.991, 7.886, -15.668], [1.008, 1.883, -15.67], [-1.138, 6.459, -15.714], [3.108, 6.431, -15.68], [0.984, 4.837, -15.643], [-3.266, 4.84, -15.647], [-1.119, 3.03, -15.216], [-1.121, 9.04, -15.236], [-1.152, 4.764, -13.644], [3.098, 4.75, -13.638], [1.026, 3.272, -13.563], [1.037, 9.274, -13.565], [-1.061, 1.552, -13.224], [-1.061, 7.566, -13.237], [-3.341, 5.347, -11.954], [0.904, 5.348, -11.955], [1.099, 7.928, -11.729], [1.105, 1.925, -11.728], [-0.057, 10.527, -9.582], [-0.06, 4.527, -9.584], [2.021, 8.936, -9.473], [2.021, 2.938, -9.473], [0.023, 0.031, -7.446], [0.022, 6.031, -7.447], [2.145, 7.465, -7.402], [-2.103, 7.467, -7.402], [0.0, 10.502, -5.309], [0.0, 4.501, -5.309], [-2.124, 8.954, -5.309], [2.124, 8.954, -5.309], [0.0, 0.047, -3.186], [-2.124, 7.501, -3.186], [0.0, 6.048, -3.186], [2.124, 7.501, -3.186], [0.0, 10.502, -1.062], [0.0, 4.501, -1.062], [-2.124, 8.954, -1.062], [2.124, 8.954, -1.062], [0.0, 0.047, 1.062], [-2.124, 7.501, 1.062], [0.0, 6.048, 1.062], [2.124, 7.501, 1.062], [0.0, 10.502, 3.186], [0.0, 4.501, 3.186], [-2.124, 8.954, 3.186], [2.124, 8.954, 3.186], [0.0, 0.047, 5.309], [-2.124, 7.501, 5.309], [0.0, 6.048, 5.309], [2.124, 7.501, 5.309], [2.135, 8.982, 7.398], [-2.104, 8.964, 7.4], [0.008, 10.527, 7.481], [0.024, 4.508, 7.447], [-2.076, 7.463, 9.46], [2.142, 7.554, 9.495], [4.247, 6.098, 9.619], [0.067, 6.015, 9.617], [-2.073, 8.811, 11.633], [2.065, 8.775, 11.795], [-0.0, 4.502, 11.852], [-0.352, 11.153, 12.117], [1.728, 5.942, 13.595], [-1.308, 6.345, 13.791], [-0.018, 9.053, 13.884], [0.114, 1.627, 13.96], [-2.264, 4.209, 15.058], [2.218, 4.087, 15.185], [2.243, 8.06, 15.562], [-2.17, 8.035, 15.75], [0.077, 7.182, 16.344], [-0.046, 4.023, 16.524], [2.114, 5.804, 16.619], [-2.05, 5.787, 16.732], [0.018, 1.2, 16.834], [0.042, 10.214, 16.853], [0.037, 5.744, 18.451], [-1.938, 7.642, 18.59], [2.013, 7.646, 18.556], [0.033, 12.076, 18.987], [2.168, 4.592, 18.902], [0.023, 3.026, 18.894], [-2.107, 4.586, 18.936], [0.029, 9.264, 19.176], [-2.109, 2.963, 20.993], [-2.078, 8.953, 21.018], [0.034, 7.554, 21.006], [0.032, 1.604, 20.95], [0.044, 4.642, 20.972], [0.02, 10.672, 21.194], [-2.082, 6.257, 20.729], [2.149, 6.277, 20.689], [0.026, 5.858, 23.332], [-4.216, 5.761, 23.492], [-2.085, 4.343, 23.223], [2.15, 4.34, 23.234], [2.21, 7.363, 23.114], [-2.146, 7.368, 23.129], [0.036, 8.915, 23.178], [0.03, 3.076, 23.001], [-2.095, 2.642, 25.497], [-2.092, 8.642, 25.509], [0.03, 7.303, 25.344], [0.028, 1.326, 25.368], [0.032, 4.303, 25.407], [0.032, 10.278, 25.483], [-2.1, 5.871, 25.226], [2.162, 5.875, 25.22]]}}, {"contact_face": "(110)", "contact_strains_percent": [-0.9, -1.0], "area_angstrom2": 76.5, "formula": "As18Ga20In37Ni41P21Zr23", "electron_barrier_eV": -0.24, "hole_barrier_eV": 0.99, "interface_energy_J_per_m2": 0.28, "rough_electron_barriers_at_the_semiconductors_upper_and_lower_faces_from_the_field_in_its_middle_eV": [-0.16, -0.31], "k_mesh": [4, 4, 1], "largest_force_eV_per_angstrom": 0.089, "relaxation_settled": true, "thickest_mixed_layer_angstrom": 1.9, "contact_atoms": 84, "contact_atoms_over_3.6_angstrom_from_the_semiconductors": 56, "structure_from_the_learned_potential": {"lattice_angstrom": [[4.248, 6.001, 0.0], [-8.496, 6.001, 0.0], [-4.277, 0.715, 42.536]], "species": ["Ga", "Ga", "Zr", "Ga", "Zr", "Ni", "Zr", "Ni", "Ni", "Ni", "Ni", "Ni", "Ga", "Ni", "Ga", "Ni", "Ni", "Ni", "In", "Zr", "Zr", "Zr", "Ni", "P", "P", "P", "Zr", "Ni", "In", "As", "In", "As", "As", "In", "In", "P", "In", "In", "P", "P", "In", "As", "As", "As", "In", "In", "In", "In", "P", "In", "P", "In", "P", "As", "As", "As", "In", "In", "In", "In", "P", "In", "P", "In", "P", "As", "As", "As", "In", "In", "In", "In", "P", "In", "P", "In", "P", "In", "In", "As", "As", "In", "As", "P", "In", "P", "In", "In", "P", "As", "In", "In", "In", "As", "As", "In", "In", "Zr", "P", "P", "P", "Ni", "Zr", "Zr", "Zr", "Ni", "Ni", "Ga", "Ni", "Ga", "Ga", "Ni", "Ni", "Ni", "Ni", "Ni", "Ni", "Zr", "Ni", "Zr", "Ga", "Ga", "Ga", "Zr", "Ni", "Ni", "Ni", "Zr", "Zr", "Zr", "Ga", "Ga", "Ga", "Ni", "Ni", "Ni", "Ni", "Ni", "Ni", "Zr", "Zr", "Zr", "Ga", "Ga", "Ga", "Ni", "Ni", "Ni", "Ni", "Ni", "Ni", "Zr", "Zr", "Zr", "Ga", "Ga", "Ga", "Ni", "Ni", "Ni"], "cartesian_positions_angstrom": [[-6.468, 7.354, -15.675], [-0.8, 9.383, -15.67], [3.544, 6.337, -15.636], [0.644, 5.422, -15.607], [-2.071, 4.406, -15.705], [2.578, 3.866, -15.827], [-3.696, 8.535, -15.613], [-4.413, 5.838, -15.736], [-1.435, 6.986, -15.735], [0.11, 2.894, -15.568], [1.211, 7.867, -15.709], [-6.855, 5.02, -15.193], [-2.931, 6.423, -13.897], [-3.614, 3.887, -13.647], [-4.262, 10.411, -13.518], [-2.142, 9.067, -13.552], [2.188, 5.872, -13.433], [-7.86, 6.843, -13.442], [-1.482, 2.466, -13.437], [1.589, 3.324, -13.456], [-0.152, 7.282, -13.403], [-5.526, 5.511, -13.098], [-4.299, 8.081, -12.679], [0.528, 5.187, -11.988], [-2.25, 7.727, -11.744], [-6.313, 7.524, -11.708], [-2.121, 5.043, -11.633], [-0.621, 9.348, -11.563], [3.57, 6.388, -11.26], [-3.995, 4.525, -9.756], [-1.978, 2.534, -9.749], [-0.005, 4.594, -9.706], [-4.336, 10.508, -9.502], [-6.416, 8.874, -9.516], [-2.145, 9.072, -9.483], [-2.12, 7.52, -7.469], [-4.229, 6.024, -7.457], [0.017, 6.081, -7.446], [-6.382, 7.441, -7.417], [-2.104, 1.513, -7.408], [4.218, 6.027, -7.382], [-4.248, 4.501, -5.309], [-4.248, 10.502, -5.309], [0.0, 4.501, -5.309], [-2.124, 8.954, -5.309], [-6.372, 8.954, -5.309], [-2.124, 2.953, -5.309], [-4.248, 6.048, -3.186], [-2.124, 7.501, -3.186], [0.0, 0.047, -3.186], [-6.372, 7.501, -3.186], [0.0, 6.048, -3.186], [-2.124, 1.5, -3.186], [-4.248, 4.501, -1.062], [-4.248, 10.502, -1.062], [0.0, 4.501, -1.062], [-2.124, 8.954, -1.062], [-6.372, 8.954, -1.062], [-2.124, 2.953, -1.062], [-4.248, 6.048, 1.062], [-2.124, 7.501, 1.062], [0.0, 0.047, 1.062], [-6.372, 7.501, 1.062], [0.0, 6.048, 1.062], [-2.124, 1.5, 1.062], [-4.248, 4.501, 3.186], [-4.248, 10.502, 3.186], [0.0, 4.501, 3.186], [-2.124, 8.954, 3.186], [-6.372, 8.954, 3.186], [-2.124, 2.953, 3.186], [-4.248, 6.048, 5.309], [-2.124, 7.501, 5.309], [0.0, 0.047, 5.309], [-6.372, 7.501, 5.309], [0.0, 6.048, 5.309], [-2.124, 1.5, 5.309], [-6.372, 8.964, 7.389], [-2.116, 8.977, 7.404], [-4.255, 10.504, 7.421], [-0.014, 4.471, 7.436], [-2.148, 2.926, 7.442], [-4.241, 4.522, 7.503], [-6.401, 7.522, 9.506], [-0.021, 6.04, 9.521], [-2.088, 7.526, 9.529], [-8.468, 6.006, 9.561], [-4.25, 6.15, 9.589], [2.113, 7.472, 9.602], [-4.182, 10.288, 11.573], [-2.304, 3.113, 11.567], [2.013, 2.897, 11.659], [-2.013, 8.738, 11.799], [-4.402, 4.701, 11.846], [-0.169, 4.712, 11.837], [-7.835, 5.97, 13.499], [-1.17, 6.849, 13.864], [0.028, 3.043, 13.88], [-2.515, 1.985, 13.993], [-4.469, 5.59, 14.113], [2.455, 3.826, 14.42], [-6.251, 5.11, 15.431], [-5.272, 7.644, 15.514], [1.71, 5.962, 15.624], [-3.887, 3.579, 15.623], [-2.954, 6.245, 15.782], [-4.44, 10.376, 15.867], [-2.412, 8.788, 15.908], [-1.47, 2.406, 16.044], [-0.867, 4.816, 16.046], [0.509, 0.874, 16.112], [1.099, 3.282, 16.228], [-2.55, 4.276, 17.623], [3.128, 6.236, 17.69], [-3.968, 8.193, 17.582], [-6.428, 7.398, 18.052], [0.662, 5.342, 18.08], [-1.596, 6.845, 17.98], [-0.768, 9.38, 18.08], [-3.017, 10.792, 18.009], [-4.428, 5.805, 17.876], [1.222, 7.827, 17.958], [-5.794, 9.846, 18.046], [-0.254, 2.814, 18.292], [-2.599, 6.443, 20.379], [-4.136, 10.452, 20.372], [-1.16, 2.495, 20.621], [-4.825, 7.88, 20.079], [2.227, 6.03, 20.182], [-3.399, 3.898, 20.13], [-7.629, 6.937, 20.318], [-0.541, 4.958, 20.321], [-2.007, 8.93, 20.228], [-0.098, 7.362, 20.029], [-5.717, 5.344, 20.002], [1.494, 3.436, 20.254], [-6.055, 7.511, 22.525], [1.076, 5.555, 22.591], [-0.351, 9.525, 22.565], [0.238, 2.998, 22.584], [-1.229, 6.998, 22.49], [-2.645, 10.916, 22.435], [1.636, 7.991, 22.5], [-4.075, 5.95, 22.306], [-5.464, 9.97, 22.433], [-3.483, 8.405, 22.132], [3.651, 6.431, 22.308], [-2.027, 4.452, 22.237], [-0.882, 2.587, 24.896], [-2.195, 6.638, 24.937], [-3.691, 10.609, 24.88], [-3.131, 4.151, 24.614], [-4.42, 8.006, 24.56], [2.529, 6.036, 24.724], [-1.66, 9.072, 24.723], [-7.362, 7.056, 24.697], [-0.278, 5.056, 24.644], [1.85, 3.455, 24.64], [0.338, 7.57, 24.532], [-5.416, 5.529, 24.366]]}, "structure_relaxed_in_r2scan": {"lattice_angstrom": [[4.248, 6.001, 0.0], [-8.496, 6.001, 0.0], [-4.421, 0.656, 42.492]], "species": ["Ga", "Ga", "Zr", "Ga", "Zr", "Ni", "Zr", "Ni", "Ni", "Ni", "Ni", "Ni", "Ga", "Ni", "Ga", "Ni", "Ni", "Ni", "In", "Zr", "Zr", "Zr", "Ni", "P", "P", "P", "Zr", "Ni", "In", "As", "In", "As", "As", "In", "In", "P", "In", "In", "P", "P", "In", "As", "As", "As", "In", "In", "In", "In", "P", "In", "P", "In", "P", "As", "As", "As", "In", "In", "In", "In", "P", "In", "P", "In", "P", "As", "As", "As", "In", "In", "In", "In", "P", "In", "P", "In", "P", "In", "In", "As", "As", "In", "As", "P", "In", "P", "In", "In", "P", "As", "In", "In", "In", "As", "As", "In", "In", "Zr", "P", "P", "P", "Ni", "Zr", "Zr", "Zr", "Ni", "Ni", "Ga", "Ni", "Ga", "Ga", "Ni", "Ni", "Ni", "Ni", "Ni", "Ni", "Zr", "Ni", "Zr", "Ga", "Ga", "Ga", "Zr", "Ni", "Ni", "Ni", "Zr", "Zr", "Zr", "Ga", "Ga", "Ga", "Ni", "Ni", "Ni", "Ni", "Ni", "Ni", "Zr", "Zr", "Zr", "Ga", "Ga", "Ga", "Ni", "Ni", "Ni", "Ni", "Ni", "Ni", "Zr", "Zr", "Zr", "Ga", "Ga", "Ga", "Ni", "Ni", "Ni"], "cartesian_positions_angstrom": [[-6.466, 7.36, -15.715], [-0.789, 9.404, -15.687], [3.528, 6.372, -15.622], [0.668, 5.43, -15.679], [-2.054, 4.42, -15.668], [2.633, 3.866, -15.825], [-3.668, 8.515, -15.626], [-4.424, 5.874, -15.73], [-1.401, 6.988, -15.782], [0.13, 2.916, -15.596], [1.223, 7.9, -15.708], [-6.869, 5.034, -15.22], [-2.906, 6.406, -13.922], [-3.598, 3.839, -13.627], [-4.265, 10.401, -13.547], [-2.141, 9.089, -13.567], [2.208, 5.869, -13.409], [-7.889, 6.819, -13.406], [-1.461, 2.473, -13.458], [1.576, 3.328, -13.484], [-0.158, 7.286, -13.447], [-5.501, 5.502, -13.114], [-4.285, 8.047, -12.694], [0.547, 5.197, -12.003], [-2.251, 7.725, -11.786], [-6.321, 7.519, -11.742], [-2.099, 5.099, -11.661], [-0.656, 9.364, -11.546], [3.491, 6.44, -11.235], [-3.959, 4.531, -9.777], [-2.005, 2.555, -9.692], [0.008, 4.567, -9.694], [-4.364, 10.519, -9.52], [-6.426, 8.852, -9.544], [-2.166, 9.084, -9.499], [-2.144, 7.521, -7.454], [-4.25, 5.993, -7.496], [-0.011, 6.067, -7.466], [-6.393, 7.441, -7.406], [-2.13, 1.501, -7.369], [4.202, 6.023, -7.4], [-4.248, 4.501, -5.309], [-4.248, 10.502, -5.309], [0.0, 4.501, -5.309], [-2.124, 8.954, -5.309], [-6.372, 8.954, -5.309], [-2.124, 2.953, -5.309], [-4.248, 6.048, -3.186], [-2.124, 7.501, -3.186], [0.0, 0.047, -3.186], [-6.372, 7.501, -3.186], [0.0, 6.048, -3.186], [-2.124, 1.5, -3.186], [-4.248, 4.501, -1.062], [-4.248, 10.502, -1.062], [0.0, 4.501, -1.062], [-2.124, 8.954, -1.062], [-6.372, 8.954, -1.062], [-2.124, 2.953, -1.062], [-4.248, 6.048, 1.062], [-2.124, 7.501, 1.062], [0.0, 0.047, 1.062], [-6.372, 7.501, 1.062], [0.0, 6.048, 1.062], [-2.124, 1.5, 1.062], [-4.248, 4.501, 3.186], [-4.248, 10.502, 3.186], [0.0, 4.501, 3.186], [-2.124, 8.954, 3.186], [-6.372, 8.954, 3.186], [-2.124, 2.953, 3.186], [-4.248, 6.048, 5.309], [-2.124, 7.501, 5.309], [0.0, 0.047, 5.309], [-6.372, 7.501, 5.309], [0.0, 6.048, 5.309], [-2.124, 1.5, 5.309], [-6.372, 8.971, 7.396], [-2.116, 8.983, 7.419], [-4.255, 10.512, 7.416], [-0.016, 4.48, 7.431], [-2.142, 2.92, 7.465], [-4.232, 4.527, 7.483], [-6.39, 7.512, 9.472], [-0.022, 6.041, 9.538], [-2.085, 7.539, 9.524], [-8.454, 5.985, 9.592], [-4.237, 6.14, 9.596], [2.125, 7.468, 9.609], [-4.184, 10.283, 11.608], [-2.294, 3.106, 11.598], [2.002, 2.84, 11.682], [-1.994, 8.742, 11.828], [-4.383, 4.711, 11.844], [-0.189, 4.741, 11.857], [-7.817, 6.019, 13.486], [-1.129, 6.88, 13.925], [0.045, 3.051, 13.879], [-2.554, 1.99, 14.02], [-4.438, 5.593, 14.111], [2.479, 3.838, 14.437], [-6.228, 5.166, 15.415], [-5.242, 7.66, 15.54], [1.737, 5.958, 15.66], [-3.838, 3.638, 15.685], [-2.907, 6.28, 15.784], [-4.398, 10.396, 15.87], [-2.367, 8.843, 15.911], [-1.462, 2.396, 16.046], [-0.845, 4.798, 16.078], [0.527, 0.868, 16.111], [1.119, 3.268, 16.217], [-2.504, 4.3, 17.683], [3.16, 6.255, 17.713], [-3.933, 8.219, 17.574], [-6.397, 7.418, 18.03], [0.677, 5.35, 18.097], [-1.573, 6.878, 17.969], [-0.718, 9.39, 18.115], [-2.977, 10.808, 18.012], [-4.39, 5.827, 17.919], [1.282, 7.848, 18.01], [-5.762, 9.869, 18.056], [-0.218, 2.82, 18.288], [-2.608, 6.451, 20.366], [-4.111, 10.452, 20.381], [-1.21, 2.478, 20.587], [-4.834, 7.903, 20.09], [2.222, 5.98, 20.197], [-3.424, 3.918, 20.171], [-7.645, 6.927, 20.294], [-0.558, 4.959, 20.313], [-2.001, 8.948, 20.234], [-0.086, 7.366, 20.001], [-5.702, 5.381, 20.045], [1.468, 3.426, 20.221], [-6.051, 7.493, 22.477], [1.031, 5.509, 22.581], [-0.388, 9.539, 22.543], [0.242, 2.97, 22.547], [-1.201, 7.01, 22.446], [-2.653, 10.939, 22.446], [1.619, 7.98, 22.495], [-4.051, 5.967, 22.343], [-5.469, 9.962, 22.409], [-3.458, 8.414, 22.142], [3.646, 6.436, 22.294], [-2.006, 4.457, 22.249], [-0.988, 2.545, 24.815], [-2.279, 6.589, 24.841], [-3.746, 10.582, 24.859], [-3.184, 4.089, 24.579], [-4.487, 8.027, 24.524], [2.499, 5.992, 24.659], [-1.716, 9.05, 24.694], [-7.426, 7.03, 24.66], [-0.34, 5.023, 24.622], [1.81, 3.441, 24.616], [0.307, 7.526, 24.555], [-5.416, 5.545, 24.423]]}}], "notes_on_the_results": {"notes": ["at electron barriers under 0.10 eV the Fermi level is inside r²SCAN's own conduction band, whose electrons may hold the barrier up", "in all of its cells the two crystals have mixed, so the interface isn't abrupt: the barrier there is that of the mixed layer found, and not of the contact's own crystal and face, and the interface energy includes the heat of that reaction, as far as this thin cell and short search let it go", "the search could add or remove atoms at the chemical potentials given, as if from a reservoir, and the interface energy includes what that gained; had the two crystals been their only source, with pure elements left over or the alloy's proportions shifted, the same cells would give 0.69 J/m², or less if those elements reacted in turn"]}, "run_times": ["structure search with the learned potential PET-MAD, 3 runs (108 to 160 atoms): 619 to 1,045 s each on 16 vCPUs (AMD EPYC).", "r²SCAN relaxation in our DFT code, 2 runs (108 to 160 atoms): 256 to 258 s each on 16 vCPUs (AMD EPYC, Intel Xeon).", "r²SCAN single point in our DFT code (108 atoms): 520 s on 16 vCPUs (AMD EPYC).", "r²SCAN single point in our DFT code (160 atoms): 233 s on 60 vCPUs (AMD EPYC)."]}